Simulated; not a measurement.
{"formula": "Zn3Ga2", "space_group": "R-3m", "property": "electric field gradients and quadrupole couplings", "method": {"name": "r²SCAN", "program": "dft", "known_error": "In our tests on 74 crystals, 83 quadrupole couplings of various elements lay typically 10% from the measured ones, and within 25% four times in five, though small ones can be far off."}, "notes": ["The gradients are for atoms at rest. Vzz is the tensor's principal value of largest size. A coupling is the size of eQVzz/h, for the isotope's tabulated quadrupole moment Q (Stone, IAEA, INDC(NDS)-0833, 2021). A site's number counts its element's sites in the structure's order."], "caution": "Some of these results are doubtful; see the notes after them.", "values": {"sites": {"Zn1": {"Vzz_1e21_V_per_m2": -0.29, "asymmetry": 0.0, "isotope": "67Zn", "quadrupole_coupling_size_MHz": 0.866, "highest_NQR_line_MHz": 0.26}, "Zn2": {"Vzz_1e21_V_per_m2": 0.54, "asymmetry": 0.0, "isotope": "67Zn", "quadrupole_coupling_size_MHz": 1.6, "highest_NQR_line_MHz": 0.48}, "Ga": {"Vzz_1e21_V_per_m2": 2.34, "asymmetry": 0.0, "Vzz_axis": "along c", "isotope": "69Ga", "quadrupole_coupling_size_MHz": 9.69, "highest_NQR_line_MHz": 4.84}}}, "structure": {"cell": {"a": 2.766, "c": 35.326}, "sites": [["Zn", "3a", 0, 0, 0], ["Zn", "6c", 0, 0, 0.3957], ["Ga", "6c", 0, 0, 0.2033]], "relaxed_in": "r²SCAN", "starting_structure": "a calculated one from the Alexandria database"}, "ground_state": {"method": "r²SCAN", "program": "dft", "energy_above_hull_meV_per_atom": 83, "magnetic_order": "none"}, "notes_on_the_results": {"notes": ["At Ga, a coarser mesh of k-points changes the gradient by 6%.", "By Löwdin's projections, Ga's p orbital along the axis of Vzz holds 0.81 electrons, and the two across it 0.67 each on average. These counts move charge from anions to cations, so they compare only between sites with like neighbours, and to about 0.03 electron. In our tests an imbalance of under 0.2 electron followed the gradient poorly.", "At Zn1 and Zn2, a coarser mesh of k-points may change the gradient by up to a quarter, or by 0.04 × 10²¹ V/m² where it is small."]}, "run_times": {"this_property": ["r²SCAN single point with electric field gradients (5 atoms, 5,400 k-points): 9 s on 16 vCPUs (AMD EPYC).", "r²SCAN single point with electric field gradients (5 atoms, 2,704 k-points): 27 s on 4 vCPUs (AMD EPYC).", "r²SCAN single point (5 atoms, 1,323 k-points): 14 s on 4 vCPUs (AMD EPYC).", "Together these used 5.1 vCPU-minutes."]}}